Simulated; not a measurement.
{"stack_from_the_bottom_up": "Ir(111) | 7 atomic planes of W(110) | Ir(111)", "subject": "The electrical resistance and the adhesion of a thin crystalline layer between two conductors, as at the floor of a via in a chip's wiring.", "series": ["Conductors on both sides of 7 atomic planes of W(110) (what changes is the conductor, and with it the match of the lattices)", "Films of W(110) between two crystals of Ir(111) (what changes is the film's thickness)"], "method": {"structure": "Plane-wave PAW r²SCAN in our DFT code, at 0 K, with a smooth cutoff centred on 570 eV and no spin–orbit coupling. The slab has 248 atoms and 97 Å², with vacuum beyond it and a dipole correction. Its crystals share one plane lattice, at which each bulk was relaxed along the normal. Each lead's outer planes keep that bulk's spacing, and the upper ones move as one block. The rest was relaxed with 10 k-points in the plane and 0.2 eV of Gaussian smearing, without spin.", "search": "The learned potentials PET-MAD-XS and PET-MAD proposed forms, in 360 relaxations and short anneals. Those varied each crystal's translation and twin, and the number of each lead's atoms at its face (by whole formula units), which come from or go to its bulk. 2 of 2 independent searches ended within 0.01 J/m² of PET-MAD's lowest. r²SCAN relaxed 4 forms, and the lowest that kept both leads' crystals whole is given. The faces, their terminations and orientation, and the repeat were chosen, and not searched. The interfaces were kept sharp, so mixing and reaction weren't tried.", "resistance": "Landauer transmission at zero bias between two semi-infinite perfect crystals, from plane-wave PAW DFT in our DFT code, in r²SCAN, PBEsol, LAK (the meta-GGA of Lebeda, Aschebrock and Kümmel) and PBEsol+SOC (with spin–orbit coupling), all on one structure. The junction's potential comes from a slab of 398 atoms, with about 15 Å or more of each crystal, k-points that span 38 Å or more, a Gaussian smearing of 0.1 eV and no search for lower electronic states. Each crystal's potential comes from a bulk run of its own. The plane waves fade out smoothly around 570 eV in r²SCAN, 330 eV in PBEsol, 570 eV in LAK and 330 eV in PBEsol+SOC. The conductance per area, G, is averaged over the electrons' energies at 300 K, with the atoms at rest, and is summed over 50 inequivalent k-points in r²SCAN, on a fixed mesh of 12×8. With G₁ and G₂ the perfect crystals' ballistic conductances, the specific resistance is 1/G − (1/G₁ + 1/G₂)/2, a formula that takes the arriving electrons' directions to be randomised. 1 fΩ m² is 10⁻¹⁵ Ω m².", "adhesion": "The work of adhesion parts two materials. A bare lead is left with a perfect, pure face, for which any atoms come from or go to its bulk, and a film stays on its other side. The stack has the same layers from both ends, so only its upper side was parted. Each half keeps the stack's plane lattice, and was shaken and relaxed by r²SCAN, with no search for reconstructions. The energies are single points with 18 k-points and 0.15 eV of smearing, extrapolated to none, each with a search for lower electronic states, which tries other magnetic orders in r²SCAN only. PBEsol and RPBE use r²SCAN's structures, scaled evenly to their own mean volume of the two leads."}, "checks_and_errors": {"resistance": "This method missed its lab check. On sharp joins of 27 pairs of elemental metals, the main method differed from the resistances measured in cold, mostly sputtered multilayers by a factor of 1.8 on average, with 16 too high, and several off by over threefold. A magnet counted by a quarter of the sum of its two spins' resistances. Without the 4 pairs that mix most in those samples the mean factor was 1.6. Where two pairs' measurements differ by over 75%, it ordered them rightly 83% of the time. Through a layer of h-BN it was many orders of magnitude under the one measurement, whose transferred sheet may not have been in clean contact. We found no usable measurement for a conducting liner, a residue or a compound's join. As a second code, SIESTA with TBtrans repeated 88 of our smaller junctions in PBEsol, on the same structures and by the same formula. Of those, 53 had a liner or residue, and 81 were drawn at random. It gave no result on 2 more. It hadn't finished 2 more. Our DFT code's whole resistance differed from SIESTA's by a median 1.9%, and by at most 17%.", "adhesion": "Works of adhesion missed our lab check, on 12 similar pairs, nearly all with Cu. Clean cells at 0 K differed from the measurements, most of which were made hot, by 99% of their size on average (10 too high).", "our_tests_of_these_stacks": "In 12 stacks, longer leads with refined k-points moved the resistance by under 4%, but by 9% through graphene. In eight, denser k-points moved the work by under 1%. Relaxing 4 Å more of each lead moved the work by up to 3%, and the resistance by up to 4% in six joins and by 5, 9 and 21% through three crystalline films. In 11 such stacks drawn at random, a search of twice the effort from another seed found a form over 0.01 J/m² lower once, by 0.08 J/m². The match matters more: Mo(001) | TiN(001) | Mo(001) had about three times the resistance and twice the adhesion with Mo[100] along TiN[110], atom for atom, as with their cube axes aligned, at 8:9 cells.", "limits": "The film has no vacancies or grain boundaries, and its atoms are at rest, so it lacks a real film's own resistivity, and its resistance needn't rise with its thickness. A real liner is often amorphous, off its formula or oxidised. A small repeat has no widely spaced misfit dislocations, and fixes the crystals' orientation and strain."}, "layers_in_r²SCAN": {"lower Ir": {"crystal": "fcc", "surface_cells": 15, "principal_strains_in_the_plane_percent": [0.9, 0.2], "strain_along_the_normal_percent": -0.3}, "W": {"crystal": "bcc", "surface_cells": 14, "principal_strains_in_the_plane_percent": [-0.5, -1.8], "height_from_its_lowest_atom_to_its_highest_A": 13.71, "mean_and_largest_distance_of_an_atom_from_its_crystal's_site_A": [0.04, 0.19], "least_angle_between_its_closest_rows_and_those_of_the_crystal_below_deg": 11}, "upper Ir": {"crystal": "fcc", "surface_cells": 15, "principal_strains_in_the_plane_percent": [0.9, 0.2], "strain_along_the_normal_percent": -0.3, "least_angle_between_its_closest_rows_and_those_of_the_crystal_below_deg": 11, "orientation": "the lower lead's, turned by 180° about the normal"}, "atoms_added_to_the_lower_and_the_upper_lead's_perfect_face": [0, 0]}, "resistance": {"by_method": {"r²SCAN": {"specific_resistance_fOhm_m2": 2.47, "conductance_per_fOhm_m2": 0.3333, "perfect_crystal's_ballistic_conductance_per_fOhm_m2": 1.88, "percent_of_channels_reflected": 82.3, "change_in_the_resistance_on_every_other_k_point_percent": -0.4}, "PBEsol": {"specific_resistance_fOhm_m2": 2.25, "conductance_per_fOhm_m2": 0.3602, "perfect_crystal's_ballistic_conductance_per_fOhm_m2": 1.9, "percent_of_channels_reflected": 81.1, "change_in_the_resistance_on_every_other_k_point_percent": -3.3}, "LAK": {"specific_resistance_fOhm_m2": 2.7, "conductance_per_fOhm_m2": 0.3084, "perfect_crystal's_ballistic_conductance_per_fOhm_m2": 1.84, "percent_of_channels_reflected": 83.3, "change_in_the_resistance_on_every_other_k_point_percent": 0.0}, "PBEsol+SOC": {"specific_resistance_fOhm_m2": 2.67, "conductance_per_fOhm_m2": 0.3099, "perfect_crystal's_ballistic_conductance_per_fOhm_m2": 1.79, "percent_of_channels_reflected": 82.7, "change_in_the_resistance_on_every_other_k_point_percent": -1.4}}, "range_across_methods_as_percent_of_their_mean": 17.8, "what_it_adds_to_a_via_of_10_by_10_nm_in_r²SCAN_ohm": 24.7}, "adhesion": {"W | upper Ir": {"work_of_adhesion_J_m2": {"r²SCAN": 5.5, "PBEsol": 5.7, "RPBE": 4.71}, "work_functions_of_the_parted_faces_in_r²SCAN_eV": {"lower half": 4.93, "upper half": 5.55}}}, "with_copper_for_comparison": {"Cu(111) | 7 atomic planes of W(110) | Cu(111)": {"specific_resistance_fOhm_m2": {"r²SCAN": 3.98, "PBEsol": 3.39, "LAK": 5.19}, "work_of_adhesion_J_m2": {"r²SCAN": 3.82, "PBEsol": 4.05, "RPBE": 3.1}}}, "bonds_and_charges_in_r²SCAN": {"lower Ir | W": {"spacing_of_the_two_first_layers_A": 2.29, "their_ranges_of_heights_A": [0.23, 0.12], "pairs_of_the_two_materials": {"Ir-W": {"shortest_A": 2.49, "within_3.43_A": {"per_nm2": 46.3, "mean_A": 2.87}}}, "atoms_at_the_interface": {"lower Ir": {"Ir": {"atoms": 15, "mean_bader_charge_e": -0.33}}, "W": {"W": {"atoms": 14, "mean_bader_charge_e": 0.34}}}}, "W | upper Ir": {"spacing_of_the_two_first_layers_A": 2.29, "their_ranges_of_heights_A": [0.12, 0.23], "pairs_of_the_two_materials": {"W-Ir": {"shortest_A": 2.49, "within_3.43_A": {"per_nm2": 46.3, "mean_A": 2.87}}}, "atoms_at_the_interface": {"W": {"W": {"atoms": 14, "mean_bader_charge_e": 0.34}}, "upper Ir": {"Ir": {"atoms": 15, "mean_bader_charge_e": -0.33}}}}, "the leads' deeper relaxed planes": {"lower Ir": {"Ir": {"atoms": 30, "mean_bader_charge_e": 0.0}}, "upper Ir": {"Ir": {"atoms": 30, "mean_bader_charge_e": 0.0}}}, "net_bader_charge_e_per_nm2": {"lower Ir": -5.2, "W": 10.3, "upper Ir": -5.1}}, "structure": {"about": "The relaxed slab. Its first 30 atoms and its next 30 are perfect crystal, which the lower and the upper lead continue.", "cell_A": [[8.182, 0.0, 0.0], [1.4145, 11.8735, 0.0], [0.0, 0.0, 49.0]], "atoms_A": [["Ir", 2.734, 3.175, 8.713], ["Ir", 1.381, 5.549, 8.713], ["Ir", 8.209, 7.924, 8.713], ["Ir", 6.856, 10.299, 8.713], ["Ir", 4.088, 0.8, 8.713], ["Ir", 5.462, 3.175, 8.713], ["Ir", 4.108, 5.549, 8.713], ["Ir", 2.755, 7.924, 8.713], ["Ir", 1.401, 10.299, 8.713], ["Ir", 6.815, 0.8, 8.713], ["Ir", 8.189, 3.175, 8.713], ["Ir", 6.835, 5.549, 8.713], ["Ir", 5.482, 7.924, 8.713], ["Ir", 4.128, 10.299, 8.713], ["Ir", 1.36, 0.8, 8.713], ["Ir", 1.372, 3.968, 6.5], ["Ir", 8.201, 6.343, 6.5], ["Ir", 6.847, 8.718, 6.5], ["Ir", 5.494, 11.092, 6.5], ["Ir", 2.726, 1.594, 6.5], ["Ir", 4.1, 3.968, 6.5], ["Ir", 2.746, 6.343, 6.5], ["Ir", 1.393, 8.718, 6.5], ["Ir", 8.221, 11.092, 6.5], ["Ir", 5.453, 1.594, 6.5], ["Ir", 6.827, 3.968, 6.5], ["Ir", 5.474, 6.343, 6.5], ["Ir", 4.12, 8.718, 6.5], ["Ir", 2.766, 11.092, 6.5], ["Ir", 8.181, 1.594, 6.5], ["Ir", 6.176, 11.495, 40.185], ["Ir", 7.53, 9.12, 40.185], ["Ir", 8.883, 6.746, 40.185], ["Ir", 2.055, 4.371, 40.185], ["Ir", 3.408, 1.996, 40.185], ["Ir", 3.449, 11.495, 40.185], ["Ir", 4.802, 9.12, 40.185], ["Ir", 6.156, 6.746, 40.185], ["Ir", 7.509, 4.371, 40.185], ["Ir", 0.681, 1.996, 40.185], ["Ir", 8.904, 11.495, 40.185], ["Ir", 2.075, 9.12, 40.185], ["Ir", 3.429, 6.746, 40.185], ["Ir", 4.782, 4.371, 40.185], ["Ir", 6.136, 1.996, 40.185], ["Ir", 3.4, 0.415, 42.398], ["Ir", 6.168, 9.914, 42.398], ["Ir", 7.521, 7.539, 42.398], ["Ir", 0.693, 5.165, 42.398], ["Ir", 2.046, 2.79, 42.398], ["Ir", 0.672, 0.415, 42.398], ["Ir", 3.44, 9.914, 42.398], ["Ir", 4.794, 7.539, 42.398], ["Ir", 6.147, 5.165, 42.398], ["Ir", 7.501, 2.79, 42.398], ["Ir", 6.127, 0.415, 42.398], ["Ir", 8.895, 9.914, 42.398], ["Ir", 2.067, 7.539, 42.398], ["Ir", 3.42, 5.165, 42.398], ["Ir", 4.774, 2.79, 42.398], ["Ir", 6.663, 0.739, 15.423], ["Ir", 5.472, 3.238, 15.258], ["Ir", 4.183, 5.559, 15.408], ["Ir", 2.831, 7.874, 15.36], ["Ir", 1.424, 10.315, 15.446], ["Ir", 1.311, 0.832, 15.395], ["Ir", 8.131, 3.084, 15.291], ["Ir", 6.971, 5.535, 15.328], ["Ir", 5.502, 7.901, 15.48], ["Ir", 4.107, 10.308, 15.341], ["Ir", 4.003, 0.865, 15.31], ["Ir", 2.752, 3.204, 15.308], ["Ir", 1.471, 5.468, 15.36], ["Ir", 8.344, 7.898, 15.433], ["Ir", 6.772, 10.249, 15.486], ["Ir", 5.434, 1.59, 13.116], ["Ir", 4.116, 3.966, 13.068], ["Ir", 2.78, 6.328, 13.12], ["Ir", 1.403, 8.736, 13.124], ["Ir", 8.211, 11.076, 13.147], ["Ir", 8.155, 1.549, 13.094], ["Ir", 6.855, 3.978, 13.089], ["Ir", 5.527, 6.342, 13.128], ["Ir", 4.127, 8.711, 13.139], ["Ir", 2.744, 11.095, 13.099], ["Ir", 2.696, 1.586, 13.069], ["Ir", 1.376, 3.933, 13.103], ["Ir", 8.256, 6.365, 13.116], ["Ir", 6.871, 8.712, 13.163], ["Ir", 5.478, 11.095, 13.145], ["Ir", 4.088, 2.382, 10.889], ["Ir", 2.743, 4.758, 10.894], ["Ir", 1.413, 7.14, 10.906], ["Ir", 8.216, 9.505, 10.914], ["Ir", 5.439, 0.0, 10.911], ["Ir", 6.811, 2.379, 10.896], ["Ir", 5.478, 4.767, 10.893], ["Ir", 4.134, 7.132, 10.912], ["Ir", 2.774, 9.507, 10.907], ["Ir", 8.156, -0.005, 10.895], ["Ir", 1.348, 2.378, 10.887], ["Ir", 8.207, 4.765, 10.897], ["Ir", 6.861, 7.139, 10.912], ["Ir", 5.498, 9.503, 10.924], ["Ir", 2.718, 0.002, 10.896], ["W", 5.061, 9.655, 17.667], ["W", 4.596, 0.291, 17.694], ["W", 5.391, 2.824, 17.71], ["W", 6.121, 5.385, 17.658], ["W", 7.103, 7.981, 17.67], ["W", 8.131, 10.565, 17.671], ["W", 7.689, 1.279, 17.658], ["W", 8.434, 3.835, 17.663], ["W", 1.045, 6.348, 17.712], ["W", 1.963, 8.814, 17.661], ["W", 2.934, 11.294, 17.626], ["W", 2.427, 1.961, 17.596], ["W", 3.169, 4.568, 17.615], ["W", 4.075, 7.135, 17.653], ["W", 3.516, 9.239, 19.929], ["W", 4.433, 11.778, 19.922], ["W", 3.881, 2.45, 19.922], ["W", 4.733, 4.998, 19.931], ["W", 5.628, 7.543, 19.934], ["W", 6.556, 10.084, 19.939], ["W", 6.053, 0.756, 19.931], ["W", 6.905, 3.313, 19.917], ["W", 7.756, 5.868, 19.923], ["W", 8.662, 8.422, 19.939], ["W", 1.41, 10.954, 19.931], ["W", 0.891, 1.617, 19.924], ["W", 1.74, 4.156, 19.925], ["W", 2.602, 6.7, 19.932], ["W", 2.007, 8.823, 22.189], ["W", 2.901, 11.365, 22.187], ["W", 2.373, 2.033, 22.182], ["W", 3.251, 4.579, 22.183], ["W", 4.138, 7.124, 22.189], ["W", 5.031, 9.667, 22.191], ["W", 4.508, 0.336, 22.184], ["W", 5.393, 2.88, 22.177], ["W", 6.273, 5.427, 22.187], ["W", 7.162, 7.972, 22.196], ["W", 8.059, 10.52, 22.196], ["W", 7.534, 1.191, 22.187], ["W", 8.413, 3.737, 22.178], ["W", 1.114, 6.281, 22.183], ["W", 8.678, 8.396, 24.453], ["W", 1.385, 10.94, 24.453], ["W", 0.856, 1.613, 24.446], ["W", 1.743, 4.157, 24.445], ["W", 2.632, 6.702, 24.45], ["W", 3.519, 9.245, 24.452], ["W", 4.406, 11.788, 24.449], ["W", 3.88, 2.459, 24.445], ["W", 4.768, 5.004, 24.446], ["W", 5.654, 7.55, 24.452], ["W", 6.541, 10.094, 24.453], ["W", 6.015, 0.765, 24.448], ["W", 6.903, 3.308, 24.446], ["W", 7.79, 5.851, 24.449], ["W", 7.171, 7.97, 26.716], ["W", 8.049, 10.516, 26.715], ["W", 7.522, 1.187, 26.709], ["W", 8.415, 3.73, 26.707], ["W", 1.125, 6.273, 26.714], ["W", 2.009, 8.817, 26.721], ["W", 2.889, 11.364, 26.711], ["W", 2.363, 2.036, 26.703], ["W", 3.26, 4.583, 26.702], ["W", 4.15, 7.128, 26.711], ["W", 5.029, 9.674, 26.72], ["W", 4.497, 0.344, 26.716], ["W", 5.39, 2.887, 26.709], ["W", 6.285, 5.428, 26.711], ["W", 5.69, 7.554, 28.974], ["W", 6.539, 10.094, 28.974], ["W", 5.986, 0.764, 28.967], ["W", 6.899, 3.303, 28.969], ["W", 7.816, 5.842, 28.976], ["W", 8.679, 8.387, 28.976], ["W", 1.35, 10.935, 28.968], ["W", 0.829, 1.606, 28.965], ["W", 1.758, 4.147, 28.96], ["W", 2.669, 6.692, 28.967], ["W", 3.522, 9.249, 28.982], ["W", 4.372, 11.805, 28.976], ["W", 3.863, 2.485, 28.959], ["W", 4.793, 5.017, 28.967], ["W", 4.306, 7.216, 31.239], ["W", 5.052, 9.771, 31.234], ["W", 4.429, 0.411, 31.186], ["W", 5.345, 2.878, 31.237], ["W", 6.318, 5.36, 31.272], ["W", 7.226, 7.899, 31.302], ["W", 7.969, 10.507, 31.284], ["W", 7.458, 1.2, 31.246], ["W", 8.444, 3.72, 31.231], ["W", 1.211, 6.228, 31.205], ["W", 2.009, 8.759, 31.189], ["W", 2.737, 11.32, 31.24], ["W", 2.303, 2.042, 31.228], ["W", 3.331, 4.627, 31.228], ["Ir", 2.084, 9.185, 33.64], ["Ir", 3.276, 6.684, 33.474], ["Ir", 4.807, 4.386, 33.452], ["Ir", 6.213, 1.946, 33.539], ["Ir", 8.978, 11.504, 33.491], ["Ir", 7.545, 9.148, 33.59], ["Ir", 8.799, 6.811, 33.587], ["Ir", 1.972, 4.322, 33.413], ["Ir", 3.544, 1.97, 33.464], ["Ir", 6.266, 11.414, 33.541], ["Ir", 4.743, 9.029, 33.607], ["Ir", 6.106, 6.776, 33.503], ["Ir", 7.489, 4.379, 33.558], ["Ir", 0.701, 1.973, 33.42], ["Ir", 3.584, 11.482, 33.571], ["Ir", 8.911, 9.911, 35.83], ["Ir", 2.048, 7.536, 35.782], ["Ir", 3.41, 5.148, 35.75], ["Ir", 4.785, 2.808, 35.774], ["Ir", 6.161, 0.4, 35.779], ["Ir", 6.171, 9.878, 35.795], ["Ir", 7.491, 7.531, 35.829], ["Ir", 0.677, 5.167, 35.753], ["Ir", 2.07, 2.784, 35.735], ["Ir", 3.455, 0.437, 35.782], ["Ir", 3.468, 9.924, 35.809], ["Ir", 4.769, 7.494, 35.804], ["Ir", 6.126, 5.167, 35.798], ["Ir", 7.508, 2.783, 35.759], ["Ir", 0.726, 0.414, 35.77], ["Ir", 7.538, 10.704, 38.004], ["Ir", 8.884, 8.328, 38.009], ["Ir", 2.052, 5.946, 37.987], ["Ir", 3.415, 3.577, 37.983], ["Ir", 4.794, 1.212, 37.992], ["Ir", 4.82, 10.711, 38.001], ["Ir", 6.143, 8.323, 38.011], ["Ir", 7.514, 5.947, 38.002], ["Ir", 0.697, 3.575, 37.974], ["Ir", 2.06, 1.212, 37.986], ["Ir", 2.091, 10.713, 38.005], ["Ir", 3.424, 8.325, 38.002], ["Ir", 4.769, 5.94, 38.003], ["Ir", 6.155, 3.58, 37.991], ["Ir", 7.515, 1.204, 37.987]]}, "run_times": ["r²SCAN relaxation of a bulk crystal, in our DFT code, 2 runs (1 atoms): 6 s each on 8 vCPUs (AMD EPYC).", "r²SCAN relaxation of the bulk crystals on their common plane lattice, in our DFT code (1 atoms): 112 s on 16 vCPUs (AMD EPYC).", "search for the stack's forms with the learned potentials PET-MAD-XS and PET-MAD, 2 runs (248 atoms): 1,291 to 1,544 s each on 16 vCPUs (AMD EPYC).", "r²SCAN relaxation of the stack, in our DFT code, 4 runs (246 to 248 atoms): 108 to 141 s each on one H100.", "r²SCAN single point of a strained bulk crystal, in our DFT code (1 atoms): 75 s on 16 vCPUs (AMD EPYC).", "r²SCAN single point, in our DFT code, 3 runs (75 to 248 atoms): 80 to 287 s each on one H100.", "r²SCAN relaxation of one of the parted halves, in our DFT code (173 atoms): 835 s on 32 vCPUs (AMD EPYC).", "PBEsol relaxation of a bulk crystal, in our DFT code (1 atoms): 5 s on 8 vCPUs (AMD EPYC).", "PBEsol single point, in our DFT code, 3 runs (75 to 248 atoms): 37 to 140 s each on one H100.", "RPBE relaxation of a bulk crystal, in our DFT code (1 atoms): 5 s on 8 vCPUs (AMD EPYC).", "RPBE single point, in our DFT code, 3 runs (75 to 248 atoms): 39 to 140 s each on one H100.", "r²SCAN relaxation of one of the parted halves, in our DFT code (75 atoms): 388 s on 16 vCPUs (AMD EPYC).", "r²SCAN single point, in our DFT code, in which at least one calculation stopped for want of memory: 747 s on 16 vCPUs (AMD EPYC).", "PBEsol single point, in our DFT code, in which at least one calculation stopped for want of memory: 282 s on 16 vCPUs (Intel Xeon).", "RPBE single point, in our DFT code, in which at least one calculation stopped for want of memory: 248 s on 16 vCPUs (AMD EPYC).", "r²SCAN transmission in our DFT code (398 atoms): 352 s on one H100.", "PBEsol transmission in our DFT code (398 atoms): 203 s on one H100.", "LAK transmission in our DFT code (398 atoms): 335 s on one H100.", "transmission in our DFT code, with no result as it ran out of memory: 187 s on one H100.", "PBEsol+SOC transmission in our DFT code, in which at least one calculation stopped for want of memory: 4 s on 32 vCPUs (AMD EPYC).", "PBEsol+SOC transmission in our DFT code (398 atoms): 1,294 s on one H100."]}